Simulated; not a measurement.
{"formula": "TiNbGaN", "space_group": "P-6m2", "property": "Bader charges", "method": {"name": "r²SCAN, with Bader's analysis of the density", "program": "our DFT code", "known_error": "In our tests on over 100 crystals, our DFT code's and VASP's mean charges of an element differed by 0.01 e in the median, and by about 0.3 e at most, in perchlorates, where our DFT code's match a calculation with all the electrons."}, "notes": ["Sites are numbered by element in the order of the structure's list, and are given only where an element's atoms differ by 0.05 e or more.", "A Bader charge is not an oxidation state: in a salt it's usually smaller, and in an alloy it also counts how the atoms share the space.", "Our own script averages the atoms' charges, and gives any maximum of the density on a bond between two like atoms of a non-metal or metalloid to those atoms.", "Electrons between the atoms, as in an electride, count as an atom's unless the density has a maximum there."], "values": {"mean_charges_e": {"Ti": 1.48, "Nb": 1.12, "Ga": -0.79, "N": -1.8}, "charges_of_unlike_sites_e": {"Ga1": -0.59, "Ga2": -1.0}, "mean_basin_volumes_Å3": {"Ti": 9.6, "Nb": 14.1, "Ga": 19.5, "N": 10.6}}, "structure": {"cell": {"a": 3.026, "c": 13.565}, "sites": [["Ti", "2g", 0, 0, 0.3415], ["Nb", "2h", "1/3", "2/3", 0.1631], ["Ga", "1a", 0, 0, 0], ["Ga", "1d", "1/3", "2/3", 0.5], ["N", "2i", "2/3", "1/3", 0.2611]], "relaxed_in": "r²SCAN", "starting_structure": "a calculated one from the Open Quantum Materials Database"}, "ground_state": {"method": "r²SCAN", "program": "our DFT code", "energy_above_hull_meV_per_atom": 110, "magnetic_order": "none"}, "run_times": {"this_property": ["Our DFT code, r²SCAN single point with Bader charges (8 atoms, 1,024 k-points): 28 s on 4 vCPUs (AMD EPYC)."]}}